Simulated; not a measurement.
{"material": "amorphous Hf₇₄Mg₂₆ oxide", "family": "amorphous high-κ oxides", "design": {"base": "Hf", "second": "Mg", "second_percent": 26, "third": null, "third_percent": 0, "fourth": null, "fourth_percent": 0, "nitrogen": 0}, "nominal_atomic_percent": {"Hf": 27.01, "Mg": 9.49, "O": 63.5}, "method": "One cell of this glass, which learned potentials quenched from the melt and DFT then relaxed. One cell's values scatter about the glass's. Springs kept the hot anions from pairing. So fast a quench leaves more disorder than a real glass has, and the composition may really crystallise or unmix. VASP then calculated the cells in r²SCAN+rVV10 at one k-point, without spin. A cell counts as relaxed if no force is over 0.15 eV/Å. A learned potential proposes how the ions follow a strain or a field, and directions in which it slides are pinned. That can leave one cell's modulus a fifth too high. The moduli are Voigt's averages, an upper bound. Neighbours are counted within 1.32 times the cation's usual distance to its three nearest anions, and their means are over the cations. The mean bond length averages each kind of bond's median. The formation energy is from the elements' crystals and molecules, whose runs had their own cutoff and k-meshes, with no correction. The electrons' responses are plain r²SCAN's. The spectrum is of independent electrons on a finer mesh, with the empty bands raised by HSE06's shift. Tauc's line is fitted where α is 30,000 to 200,000 per cm, and no gap is given where it ends well below the cells' lowest transitions. The index is at 633 nm, from ε∞ in a finite field, with that spectrum's dispersion.", "check_against_measurements": {"summary": "Against measurements on dense films and bulk glasses of oxides and oxynitrides, this method's mean error, and its root-mean-square error in a change, were: density 1% low and 5% (45 cases); Young's modulus 18% low and 21% (29 cases); index 1% high and 3% (34 cases); dielectric constant κ 3% low and 37% (76 cases); Tauc gap 13% low and 23% (31 cases, and 1 with no value). Over amorphous materials of all sorts, they were 1% high and 2% for 50 bond lengths, and 1% high and 13% for 53 coordination numbers. No formation energy or thermal conductivity was compared.", "properties": {"density": {"bar": "met", "least_change_taken_as_resolved": "12%"}, "Young's modulus": {"bar": "missed, with an error in a change of 21% (23% among films), against a bar of 11% and 64% for predicting no change", "least_change_taken_as_resolved": "26%"}, "refractive index": {"bar": "missed, with an error in a change of 4.1% among films, against a bar of 3.5% and 19% for predicting no change", "least_change_taken_as_resolved": "7%"}, "dielectric constant κ": {"bar": "missed, with an error in a change of 37% (45% among films), against a bar of 15% and 90% for predicting no change", "least_change_taken_as_resolved": "57%"}, "Tauc gap": {"bar": "missed, with an error in a change of 23%, against a bar of 9% and 39% for predicting no change", "least_change_taken_as_resolved": "26%"}, "mean bond length": {"bar": "missed, with an error in a change of 2.7% among films, against a bar of 2% and 22% for predicting no change", "least_change_taken_as_resolved": "4%"}, "mean coordination number": {"bar": "missed, with an error in a change of 13% (15% among films), against a bar of 10% and 69% for predicting no change", "least_change_taken_as_resolved": "17%"}}}, "atoms_in_the_cell": {"Hf": 27, "Mg": 10, "O": 64}, "density_g_per_cm3": 8.285, "youngs_modulus_gpa": 147.858, "mean_coordination": 5.946, "mean_bond_length_angstrom": 2.085, "formation_energy_ev_per_atom": -3.575, "static_dielectric_constant": 19.114, "refractive_index": 2.015, "tauc_gap_ev": 5.663, "bulk_modulus_gpa": 124.469, "shear_modulus_gpa": 56.781, "electronic_dielectric_constant": 3.949, "hse06_gap_between_levels_at_gamma_ev": 5.618, "failures": [], "structure_from_the_learned_potential": {"cubic_cell_side_angstrom": 10.733, "positions_angstrom": {"Hf": [[1.511, 9.784, 2.059], [6.206, 7.26, 9.887], [1.245, 7.363, 4.381], [8.758, 5.608, 4.021], [4.287, 7.42, 7.023], [8.588, 2.169, 3.332], [4.359, 1.91, 6.456], [8.484, 10.703, 0.262], [6.025, 10.263, 8.749], [9.697, 3.681, 0.91], [1.17, 1.364, 4.359], [2.524, 3.424, 0.773], [9.128, 10.69, 6.51], [6.258, 4.989, 1.312], [7.503, 6.253, 7.013], [3.614, 5.238, 3.827], [6.123, 7.33, 4.275], [3.0, 0.397, 9.572], [5.686, 9.718, 1.496], [4.852, 2.175, 3.207], [0.431, 9.246, 9.732], [7.473, 2.745, 8.525], [0.042, 2.184, 8.923], [9.152, 9.437, 3.525], [1.72, 9.927, 6.765], [4.244, 4.675, 8.962], [3.841, 10.077, 4.269]], "Mg": [[3.37, 7.632, 1.255], [6.933, 3.58, 5.476], [9.195, 6.993, 10.242], [10.18, 7.735, 7.12], [2.015, 4.359, 6.695], [0.8, 4.248, 3.834], [0.943, 5.586, 9.333], [0.525, 6.792, 1.658], [9.835, 3.796, 6.547], [5.428, 1.926, 0.092]], "O": [[3.558, 9.497, 2.172], [8.037, 7.461, 3.496], [4.727, 10.587, 10.478], [10.469, 2.979, 2.762], [6.268, 2.386, 6.869], [3.566, 3.416, 7.505], [5.654, 5.951, 8.08], [1.199, 7.977, 6.259], [9.038, 3.249, 9.795], [0.053, 8.346, 2.868], [3.052, 6.017, 7.843], [8.192, 4.501, 2.212], [6.302, 7.751, 6.221], [5.169, 7.95, 0.769], [8.59, 1.806, 1.338], [10.474, 9.636, 7.769], [6.981, 9.312, 10.386], [0.904, 3.06, 5.37], [9.234, 8.934, 5.453], [4.786, 3.502, 1.557], [8.896, 3.66, 4.803], [0.498, 4.084, 8.016], [1.583, 1.136, 8.235], [10.729, 0.186, 2.946], [4.269, 3.517, 4.759], [5.081, 0.877, 4.763], [5.612, 0.976, 1.835], [6.929, 5.5, 5.039], [4.442, 0.601, 7.99], [8.609, 0.571, 4.533], [1.614, 10.704, 0.249], [7.086, 1.074, 9.785], [5.564, 9.112, 3.578], [9.604, 8.907, 0.242], [1.546, 8.177, 0.651], [5.966, 3.5, 9.62], [7.774, 9.966, 2.098], [2.84, 1.093, 3.123], [3.524, 2.273, 10.261], [9.361, 6.19, 6.025], [1.931, 9.358, 4.165], [2.49, 6.783, 2.806], [6.707, 2.775, 3.666], [2.292, 9.39, 8.665], [10.441, 5.536, 0.397], [8.01, 7.265, 8.628], [1.961, 5.484, 5.036], [4.286, 6.693, 5.084], [5.012, 5.711, 10.608], [0.722, 2.868, 0.095], [10.647, 5.928, 3.438], [7.516, 6.252, 0.337], [2.377, 4.038, 2.675], [5.111, 8.467, 8.583], [7.417, 10.369, 7.404], [5.378, 5.934, 2.817], [10.027, 0.464, 9.832], [7.957, 4.323, 7.349], [0.068, 7.31, 9.019], [2.724, 0.769, 5.685], [9.318, 1.934, 7.444], [0.299, 0.283, 5.735], [2.584, 4.921, 10.275], [3.67, 9.146, 6.135]]}}, "structure_relaxed_by_dft": {"cubic_cell_side_angstrom": 10.685, "positions_angstrom": {"Hf": [[1.52, 9.712, 2.035], [6.185, 7.249, 9.838], [1.235, 7.321, 4.372], [8.686, 5.558, 3.973], [4.238, 7.373, 6.988], [8.488, 2.151, 3.308], [4.306, 1.915, 6.415], [8.459, 10.645, 0.239], [5.988, 10.216, 8.676], [9.708, 3.63, 0.932], [1.124, 1.403, 4.273], [2.534, 3.368, 0.801], [9.086, 10.653, 6.459], [6.224, 4.872, 1.168], [7.455, 6.244, 6.974], [3.596, 5.201, 3.754], [6.062, 7.259, 4.214], [2.999, 0.431, 9.512], [5.674, 9.692, 1.514], [4.804, 2.158, 3.211], [0.445, 9.21, 9.668], [7.471, 2.783, 8.552], [0.057, 2.193, 8.876], [9.123, 9.367, 3.489], [1.706, 9.916, 6.71], [4.179, 4.644, 8.97], [3.834, 10.018, 4.264]], "Mg": [[3.394, 7.54, 1.195], [6.913, 3.561, 5.511], [9.171, 6.946, 10.204], [10.131, 7.708, 7.068], [1.993, 4.331, 6.657], [0.765, 4.238, 3.868], [0.997, 5.608, 9.257], [0.582, 6.722, 1.648], [9.788, 3.815, 6.521], [5.427, 1.885, 0.096]], "O": [[3.566, 9.461, 2.166], [7.99, 7.421, 3.478], [4.71, 10.573, 10.442], [10.446, 2.881, 2.82], [6.194, 2.419, 6.941], [3.539, 3.421, 7.476], [5.615, 5.882, 8.049], [1.226, 7.932, 6.255], [9.042, 3.26, 9.767], [0.067, 8.278, 2.834], [2.999, 5.985, 7.897], [8.163, 4.422, 2.192], [6.228, 7.7, 6.178], [5.201, 7.931, 0.796], [8.563, 1.791, 1.311], [10.432, 9.613, 7.709], [6.963, 9.274, 10.308], [0.883, 3.055, 5.392], [9.24, 8.873, 5.419], [4.629, 3.495, 1.602], [8.843, 3.621, 4.786], [0.498, 4.082, 8.0], [1.592, 1.156, 8.16], [10.674, 0.146, 2.909], [4.181, 3.484, 4.746], [5.072, 0.867, 4.757], [5.644, 1.01, 1.836], [6.88, 5.467, 5.022], [4.402, 0.573, 7.924], [8.544, 0.555, 4.503], [1.633, 10.676, 0.249], [7.05, 1.074, 9.7], [5.561, 9.077, 3.576], [9.579, 8.867, 0.26], [1.569, 8.127, 0.612], [6.112, 3.598, 9.889], [7.745, 9.922, 2.08], [2.824, 1.13, 3.07], [3.594, 2.366, 10.105], [9.323, 6.144, 5.987], [1.924, 9.308, 4.146], [2.48, 6.758, 2.77], [6.637, 2.799, 3.69], [2.294, 9.376, 8.621], [10.41, 5.491, 0.4], [7.976, 7.248, 8.59], [1.945, 5.46, 5.013], [4.222, 6.658, 5.039], [4.91, 5.76, 10.579], [0.742, 2.788, 0.109], [10.575, 5.891, 3.42], [7.482, 6.187, 0.312], [2.271, 4.049, 2.655], [5.063, 8.419, 8.543], [7.372, 10.287, 7.33], [5.364, 5.85, 2.766], [10.0, 0.454, 9.762], [7.919, 4.314, 7.319], [0.061, 7.289, 8.964], [2.702, 0.776, 5.616], [9.242, 1.932, 7.438], [0.286, 0.314, 5.669], [2.547, 4.902, 10.3], [3.658, 9.111, 6.112]]}}, "run_times": ["melt and quench on the learned potential PET-MAD-S 1.6 (with VASP's single points, to correct its pressure), 6 runs (99 to 101 atoms): 6,203 to 7,441 s each on 4 vCPUs (AMD EPYC).", "r²SCAN+rVV10 relaxation in VASP, 6 runs (99 to 101 atoms): 332 to 717 s each on 16 vCPUs (AMD EPYC).", "r²SCAN response to a field in VASP, 4 runs (99 to 101 atoms): 658 to 1,779 s each on 16 vCPUs (AMD EPYC, Intel Xeon).", "r²SCAN+rVV10 force constants in VASP, 4 runs (99 to 101 atoms): 385 to 731 s each on 16 vCPUs (AMD EPYC, Intel Xeon).", "r²SCAN+rVV10 elastic constants in VASP, 6 runs (99 to 101 atoms): 611 to 1,225 s each on 16 vCPUs (AMD EPYC, Intel Xeon).", "HSE06 levels in VASP, 4 runs (99 to 101 atoms): 183 to 272 s each on 16 vCPUs (AMD EPYC, Intel Xeon).", "r²SCAN optical spectrum in VASP, 4 runs (99 to 101 atoms): 450 to 734 s each on 16 vCPUs (AMD EPYC, Intel Xeon)."]}